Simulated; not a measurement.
{"material": "amorphous SiO₂/largely crystalline HfO₂ with an oxide layer of 50% Sr and 50% Zr, at 10.9×10¹⁴ cations/cm²", "family": "thinner and thicker dipole layers between amorphous silica and largely crystalline hafnia", "design": {"dopant": "Zr", "codopant": "Sr", "share": 50, "cations": 12}, "added_cations_1e14_per_cm2": {"Sr": 5.44, "Zr": 5.44}, "method": "Learned potentials made this structure. NEP89 quenched the two films, and PET-MAD relaxed them, and then, with every mass set to 25 u, melted the middle of the stack at 5000 K, held it at 3200 K for 4.5 ps, cooled it to 1400 K in 9 ps and then to 100 K, and relaxed it. r²SCAN at 500 eV (PAW, Γ point, dipole correction) then relaxed it for up to 12 steps, towards 0.12 eV/Å. Atoms tagged 0 stayed where the potentials put them, and those tagged 2 moved as one body. The undoped stacks' and crystalline oxides' values were calculated beforehand in the DFT code, with the same PAW files. A threshold shift is the vacuum step of a blank, which is the same stack with a layer of HfO₂, less this stack's. The blank's layer has as many cations as this one. What HSE06 adds to the blank is taken from a blank with eight. No cell was tested for whether bonds still join the silica to the hafnia.", "check_against_measurements": "At this dose the method failed its check. With La, Al and Y, mean shifts from the blank were 0.37 V off, where predicting no shift gives 0.29, though the three came out in the measured order. From the stack with no layer, which wasn't the check's zero, they were 0.20 V off. The measured values were interpolated or scaled from other doses, and the other elements and quantities are unchecked at this one. Measured with Sr alone, in other stacks: the most negative of five caps of unknown dose (Kirsch et al., Applied Physics Letters, 2008), whose shifts were 0.25 to 0.6 V in size (Sivasubramani et al., VLSI Symposium 2007). No measured shift was compared for Zr.", "limits": "There is no silicon channel, gate metal or fixed charge, and the layer was put at the interface by hand. The potentials have no explicit long-range electrostatics. PET-MAD's energies favour large dipoles more than r²SCAN's do, so it probably exaggerates differences between layers. The slab's free faces can set its gap. The melt's height is fixed by an assumed volume for each oxide, which the added thickness mostly repeats.", "note": "This is one small glass. Its step scatters from glass to glass by 0.6 to 1.2 V, depending on the layer, so only the mean of many is a prediction. A state's shares are as the DFT code divides it among the atoms, and another division would give other shares.", "zero_of_the_shifts": "The blank only adds HfO₂ to HfO₂, which should shift nothing, yet its vacuum step lies 0.41 ± 0.05 V from that of the stack with no layer, for an unknown cause. So the zero of these shifts is unsure by about that much, and those from the blank were mostly more negative than the measured ones.", "threshold_shift_of_all_cells_V": {"mean": -0.906, "standard_error": 0.074, "cells": 127, "mean_from_the_stack_with_no_layer": -0.501}, "r2SCAN": {"vacuum_step_hafnia_less_silica_eV": -0.798, "slab_gap_eV": 4.03, "highest_filled_state_shares": {"Si": 0.0, "O": 0.95, "Hf": 0.05, "Sr": 0.0, "Zr": 0.0}, "lowest_empty_state_shares": {"Si": 0.0, "O": 0.42, "Hf": 0.06, "Sr": 0.06, "Zr": 0.45}, "threshold_shift_V": -1.115, "largest_force_left_eV_per_angstrom": 0.075, "dopants": {"Sr": {"effective_coordination_number": 5.38, "oxygen_bond_angstrom": 2.535, "share_of_its_oxygens_on_Si": 0.32, "share_of_its_oxygens_on_Hf": 0.46}, "Zr": {"effective_coordination_number": 5.02, "oxygen_bond_angstrom": 2.048, "share_of_its_oxygens_on_Si": 0.33, "share_of_its_oxygens_on_Hf": 0.38}}, "Si_O_Si_bridges": 43, "oxygens_on_one_Si": 10, "O_O_bonds": 0}, "structure_from_the_learned_potentials": {"cell_angstrom": [10.5, 10.5, 30.0], "elements": "Si O Si O O O O O O Si O O O O Si Si O Si O Si O O O O Si O Si Si O O Si O O Si Si Si O O O Si O Si O O O Si Si Si Si O O O O O O O O O O O Si Si O O Si O O Si O O O O O O O Hf Hf O O Hf O O O Hf O O Hf O Hf O O Hf O Hf O O Hf Hf O O Hf O O Hf O O O O Hf Hf Hf O O O O O Hf O Hf O O O O O O O O Hf Hf O O O Hf Hf Hf O O O O O O Hf Hf O Sr O Sr Zr O Sr O O O O Zr Zr O O O Sr Zr Sr O Sr O O O Zr O O O O O Zr", "tags": "000101000011010100011110011110011111011001010010000110010001110111100011112121111121212121212111112212112121222211122122222112111221221212221222111111111111111111111111111111", "positions_angstrom": [[9.522, 5.212, 6.299], [1.116, 10.161, 7.51], [8.882, 2.516, 6.292], [2.58, 9.659, 11.718], [2.77, 6.05, 5.467], [6.364, 1.981, 13.346], [8.828, 3.955, 5.516], [6.67, 3.954, 8.865], [2.35, 8.626, 5.585], [1.227, 9.735, 5.92], [0.546, 8.268, 12.576], [8.571, 5.809, 12.393], [7.623, 1.512, 6.025], [4.783, 8.053, 10.118], [9.323, 7.994, 6.239], [3.424, 4.451, 9.029], [2.025, 3.406, 5.204], [4.542, 7.228, 8.75], [2.175, 1.933, 7.255], [2.904, 0.68, 11.26], [8.503, 1.02, 10.414], [0.432, 1.265, 9.5], [1.981, 1.775, 12.07], [5.944, 7.46, 7.931], [6.15, 8.318, 6.551], [4.388, 0.952, 11.906], [8.576, 5.954, 10.803], [10.284, 7.961, 9.325], [2.82, 0.703, 9.601], [8.635, 5.38, 7.667], [1.447, 2.0, 5.798], [6.872, 9.47, 10.372], [6.201, 2.315, 10.759], [10.044, 9.451, 13.184], [10.033, 1.254, 10.885], [0.837, 2.709, 12.842], [1.71, 0.561, 5.077], [4.23, 3.076, 9.236], [7.254, 6.798, 10.31], [3.375, 7.465, 6.035], [9.518, 6.581, 5.457], [5.355, 2.297, 12.143], [7.717, 8.217, 6.131], [4.419, 5.71, 9.284], [3.365, 7.484, 7.66], [2.111, 4.739, 6.181], [1.776, 8.276, 11.454], [8.258, 4.146, 8.642], [6.875, 0.624, 7.192], [3.033, 4.495, 7.476], [9.944, 7.774, 7.745], [10.297, 0.16, 12.105], [10.09, 2.642, 11.747], [5.924, 9.937, 6.644], [8.842, 2.826, 7.89], [9.411, 9.198, 9.851], [4.935, 7.755, 5.58], [0.576, 4.932, 6.679], [10.242, 9.147, 5.551], [1.295, 8.264, 9.883], [8.144, 10.146, 9.641], [5.778, 2.695, 9.26], [5.98, 1.523, 8.184], [9.883, 6.678, 10.195], [6.272, 7.997, 10.845], [8.725, 4.467, 10.144], [6.141, 7.874, 12.43], [1.67, 0.915, 8.407], [10.326, 1.927, 5.921], [8.086, 10.448, 8.037], [2.346, 4.523, 10.204], [2.575, 6.959, 11.896], [1.198, 0.138, 17.405], [6.59, 5.407, 14.317], [1.464, 4.789, 24.918], [1.341, 0.032, 19.548], [8.469, 6.234, 23.388], [10.222, 1.415, 19.306], [8.061, 3.241, 16.356], [10.118, 7.742, 20.729], [8.586, 3.803, 20.691], [1.477, 1.253, 21.286], [6.712, 2.398, 22.912], [10.151, 2.638, 20.892], [1.457, 2.345, 24.856], [6.341, 6.887, 19.019], [3.212, 3.641, 24.495], [3.182, 6.637, 19.129], [6.714, 3.648, 24.499], [6.457, 4.134, 18.876], [4.967, 10.039, 24.915], [3.303, 2.632, 20.787], [10.211, 7.641, 22.897], [3.112, 7.941, 20.862], [8.44, 1.249, 21.262], [1.382, 9.013, 21.009], [8.524, 0.073, 19.37], [4.796, 10.498, 19.19], [6.717, 10.368, 23.102], [8.47, 10.046, 24.913], [6.884, 2.78, 20.759], [3.217, 5.112, 23.103], [5.079, 1.351, 17.677], [6.755, 7.953, 20.763], [10.213, 10.367, 23.091], [0.826, 4.162, 17.794], [3.212, 2.391, 22.907], [1.566, 6.456, 21.247], [4.967, 0.982, 23.393], [10.217, 8.894, 24.481], [1.464, 0.979, 23.38], [10.206, 2.395, 22.901], [4.917, 9.009, 20.789], [7.253, 1.706, 19.069], [8.394, 6.64, 21.268], [8.465, 2.353, 24.864], [4.967, 6.23, 23.391], [3.335, 5.554, 14.177], [3.218, 8.893, 24.485], [6.727, 7.646, 22.906], [3.22, 7.639, 22.902], [3.219, 10.364, 23.094], [4.961, 4.791, 24.923], [6.723, 9.534, 19.0], [5.002, 1.277, 20.98], [1.466, 7.598, 24.85], [3.393, 4.057, 19.16], [1.52, 5.196, 19.362], [6.47, 2.771, 17.424], [8.476, 7.602, 24.863], [6.716, 5.118, 23.109], [1.347, 4.266, 12.862], [8.465, 0.986, 23.386], [1.466, 6.225, 23.384], [4.981, 5.314, 19.614], [4.96, 2.348, 24.869], [1.364, 3.745, 20.733], [4.972, 7.598, 24.861], [8.466, 4.796, 24.92], [10.216, 5.112, 23.099], [4.936, 6.496, 21.249], [6.722, 8.896, 24.491], [10.212, 3.642, 24.491], [1.468, 10.039, 24.906], [6.276, 10.012, 13.494], [1.531, 7.802, 16.552], [1.032, 6.547, 14.374], [10.236, 9.224, 16.853], [0.27, 2.419, 14.309], [2.978, 2.504, 17.209], [4.767, 9.271, 17.345], [8.576, 7.914, 17.296], [8.522, 8.916, 13.133], [4.765, 6.717, 16.799], [7.797, 7.054, 13.954], [4.914, 5.378, 15.281], [10.393, 9.592, 14.774], [8.456, 9.084, 20.814], [9.238, 6.27, 15.035], [8.239, 3.596, 13.754], [6.573, 8.172, 17.298], [10.159, 2.08, 16.682], [4.946, 3.717, 16.353], [9.046, 5.499, 17.487], [6.66, 8.218, 15.267], [10.25, 9.225, 19.089], [4.496, 3.659, 12.301], [3.002, 4.99, 12.074], [5.073, 3.835, 21.039], [8.841, 0.118, 17.286], [10.444, 6.434, 19.227], [3.011, 9.25, 19.124], [3.025, 1.3, 19.283], [3.244, 7.959, 17.489]]}, "structure_after_r2SCAN": {"cell_angstrom": [10.5, 10.5, 30.0], "elements": "Si O Si O O O O O O Si O O O O Si Si O Si O Si O O O O Si O Si Si O O Si O O Si Si Si O O O Si O Si O O O Si Si Si Si O O O O O O O O O O O Si Si O O Si O O Si O O O O O O O Hf Hf O O Hf O O O Hf O O Hf O Hf O O Hf O Hf O O Hf Hf O O Hf O O Hf O O O O Hf Hf Hf O O O O O Hf O Hf O O O O O O O O Hf Hf O O O Hf Hf Hf O O O O O O Hf Hf O Sr O Sr Zr O Sr O O O O Zr Zr O O O Sr Zr Sr O Sr O O O Zr O O O O O Zr", "tags": "000101000011010100011110011110011111011001010010000110010001110111100011112121111121212121212111112212112121222211122122222112111221221212221222111111111111111111111111111111", "positions_angstrom": [[9.522, 5.212, 6.299], [1.116, 10.161, 7.51], [8.882, 2.516, 6.292], [2.637, 9.722, 11.699], [2.77, 6.05, 5.467], [6.363, 2.062, 13.332], [8.828, 3.955, 5.516], [6.67, 3.954, 8.865], [2.35, 8.626, 5.585], [1.227, 9.735, 5.92], [0.61, 8.272, 12.435], [8.75, 5.89, 12.303], [7.623, 1.512, 6.025], [4.821, 8.082, 10.079], [9.323, 7.994, 6.239], [3.413, 4.439, 9.017], [2.025, 3.406, 5.204], [4.542, 7.228, 8.75], [2.175, 1.933, 7.255], [2.943, 0.734, 11.214], [8.516, 1.05, 10.382], [0.431, 1.332, 9.423], [2.036, 1.881, 11.943], [5.944, 7.46, 7.931], [6.15, 8.318, 6.551], [4.411, 1.024, 11.876], [8.686, 6.009, 10.721], [10.334, 8.012, 9.292], [2.834, 0.701, 9.564], [8.635, 5.38, 7.667], [1.447, 2.0, 5.798], [6.869, 9.521, 10.356], [6.23, 2.352, 10.756], [10.092, 9.471, 12.97], [10.054, 1.311, 10.802], [0.899, 2.81, 12.7], [1.71, 0.561, 5.077], [4.238, 3.079, 9.24], [7.361, 6.863, 10.241], [3.375, 7.465, 6.035], [9.518, 6.581, 5.457], [5.362, 2.374, 12.128], [7.717, 8.217, 6.131], [4.392, 5.716, 9.317], [3.365, 7.484, 7.66], [2.111, 4.739, 6.181], [1.849, 8.353, 11.343], [8.258, 4.146, 8.642], [6.875, 0.624, 7.192], [3.033, 4.495, 7.476], [9.944, 7.774, 7.745], [10.413, 0.193, 11.94], [10.109, 2.69, 11.664], [5.924, 9.937, 6.644], [8.842, 2.826, 7.89], [9.406, 9.192, 9.847], [4.935, 7.755, 5.58], [0.576, 4.932, 6.679], [10.242, 9.147, 5.551], [1.337, 8.409, 9.785], [8.161, 10.162, 9.634], [5.783, 2.696, 9.258], [5.98, 1.523, 8.184], [10.018, 6.676, 10.11], [6.319, 8.016, 10.78], [8.747, 4.492, 10.126], [6.153, 7.87, 12.348], [1.67, 0.915, 8.407], [10.326, 1.927, 5.921], [8.086, 10.448, 8.037], [2.282, 4.488, 10.128], [2.683, 7.033, 11.645], [1.241, 0.296, 17.02], [6.612, 5.493, 14.024], [1.528, 5.027, 24.447], [1.407, 0.233, 19.13], [8.533, 6.472, 22.917], [10.265, 1.601, 18.879], [8.057, 3.327, 15.973], [10.192, 7.957, 20.288], [8.665, 4.007, 20.031], [1.541, 1.495, 20.82], [6.776, 2.636, 22.441], [10.224, 2.87, 20.417], [1.521, 2.584, 24.384], [6.469, 7.023, 18.618], [3.277, 3.879, 24.024], [3.241, 6.833, 18.685], [6.778, 3.886, 24.028], [6.486, 4.31, 18.369], [5.031, 10.278, 24.444], [3.36, 2.854, 20.312], [10.275, 7.879, 22.426], [3.177, 8.144, 20.404], [8.492, 1.511, 20.806], [1.467, 9.238, 20.592], [8.558, 0.267, 18.977], [4.842, 10.692, 18.744], [6.781, 10.606, 22.63], [8.534, 10.284, 24.442], [6.935, 2.998, 20.281], [3.281, 5.35, 22.632], [5.079, 1.441, 17.145], [6.817, 8.164, 20.331], [10.278, 10.605, 22.62], [0.812, 4.325, 17.426], [3.276, 2.629, 22.436], [1.626, 6.676, 20.79], [5.031, 1.221, 22.922], [10.281, 9.133, 24.01], [1.529, 1.218, 22.909], [10.27, 2.633, 22.43], [4.966, 9.214, 20.345], [7.199, 1.844, 18.636], [8.469, 6.841, 20.791], [8.529, 2.591, 24.393], [5.031, 6.469, 22.92], [3.282, 5.718, 13.962], [3.282, 9.132, 24.014], [6.791, 7.884, 22.435], [3.285, 7.878, 22.431], [3.283, 10.602, 22.623], [5.025, 5.03, 24.452], [6.773, 9.699, 18.63], [5.057, 1.503, 20.526], [1.53, 7.836, 24.379], [3.44, 4.249, 18.682], [1.585, 5.404, 18.902], [6.442, 2.885, 16.97], [8.541, 7.84, 24.392], [6.78, 5.357, 22.638], [1.346, 4.38, 12.7], [8.529, 1.225, 22.915], [1.53, 6.464, 22.913], [5.027, 5.515, 19.134], [5.024, 2.587, 24.397], [1.426, 3.978, 20.292], [5.036, 7.837, 24.39], [8.53, 5.034, 24.448], [10.28, 5.351, 22.628], [4.991, 6.703, 20.778], [6.786, 9.134, 24.02], [10.276, 3.88, 24.02], [1.532, 10.278, 24.434], [6.358, 10.091, 13.3], [1.55, 7.928, 16.215], [0.936, 6.473, 14.256], [10.282, 9.328, 16.553], [0.428, 2.492, 14.179], [2.953, 2.588, 16.692], [4.85, 9.418, 16.929], [8.644, 8.052, 17.028], [8.578, 8.943, 12.864], [4.831, 6.829, 16.489], [7.848, 7.116, 13.783], [4.925, 5.515, 14.964], [10.405, 9.694, 14.53], [8.508, 9.306, 20.433], [9.174, 6.295, 14.955], [8.27, 3.694, 13.543], [6.664, 8.34, 16.979], [10.146, 2.225, 16.412], [4.911, 3.838, 15.958], [8.859, 5.569, 17.465], [6.73, 8.358, 14.982], [10.299, 9.436, 18.733], [4.515, 3.744, 12.262], [3.026, 5.085, 11.93], [5.135, 4.058, 20.561], [8.842, 0.234, 16.917], [10.533, 6.667, 18.783], [3.065, 9.444, 18.675], [3.088, 1.499, 18.831], [3.307, 8.145, 17.059]]}, "run_times": ["melt and quench of 2 cells with the learned potential PET-MAD, 64 runs (174 atoms): 2,868 to 5,263 s each on 4 vCPUs (AMD EPYC, Intel Xeon).", "r²SCAN relaxation, 127 runs (174 atoms): 126 to 1,047 s each on 16 vCPUs (AMD EPYC, Intel Xeon).", "HSE06 single point, 4 runs (174 atoms): 421 to 773 s each on 16 vCPUs (AMD EPYC)."]}